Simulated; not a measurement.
{"formula": "Ti3VCo2", "space_group": "P4/mmm", "property": "plasma frequency and Fermi velocity", "method": {"name": "r²SCAN", "program": "The DFT code and BoltzTraP2 26.3.1", "known_error": "In our tests on 28 metals, its plasma frequencies missed the measured ones by 13% in the median and were mostly too high, most of all in the magnets Fe and FeSn, at 1.7 and 2.6 times the measured."}, "notes": ["BoltzTraP2 interpolated the bands from 544 irreducible k-points. The sums over the Fermi surface are at 300 K, without spin–orbit coupling. The plasma frequency is Drude's, unscreened. All electrons are taken to have one mean free path λ, which isn't calculated. Correlations that make electrons heavier are left out.", "These are the figures of the magnetic order that is given, and can change much with that order.", "The remaining notes are on the crystal's structure and ground state.", "r²SCAN puts the magnetic metals Cr, Fe and Co too low in energy beside many of their compounds, so one that has been made can seem unstable, most of all where that element is among its competing phases.", "r²SCAN can give a metal moments that are too large, or that the real one lacks, and can choose the wrong order."], "values": {"plasma_frequency_eV": 3.52, "rms_fermi_velocity_1e5_m_per_s": 2.74, "resistivity_times_mean_free_path_1e-16_ohm_m2": 12.2, "lowest_plasma_frequency_eV": 3.29, "highest_plasma_frequency_eV": 3.63, "resistivity_times_mean_free_path_along_best_axis_1e-16_ohm_m2": 11.7, "resistivity_times_mean_free_path_along_worst_axis_1e-16_ohm_m2": 13.2, "spin_polarisation_of_current_percent": -14}, "structure": {"cell": {"a": 3.014, "c": 9.239}, "sites": [["Ti", "1a", 0, 0, 0], ["Ti", "2g", 0, 0, 0.3234], ["V", "1d", 0.5, 0.5, 0.5], ["Co", "2h", 0.5, 0.5, 0.1567]], "relaxed_in": "r²SCAN", "starting_structure": "a calculated one from the Alexandria database"}, "ground_state": {"method": "r²SCAN", "program": "dft", "energy_above_hull_meV_per_atom": 34, "magnetic_order": "ferrimagnetic"}, "notes_on_the_results": {"notes": ["The plasma frequency is 3.63 eV in the ab plane and 3.29 along c, with a root mean square of 3.52.", "The resistivity times λ is 11.7 × 10⁻¹⁶ Ω m² in the ab plane and 13.2 along c, with a harmonic mean of 12.2.", "The mean plasma frequency is 2.31 eV for the majority spin and 2.66 eV for the minority spin, which add in squares. In these sums the two spins have 0.17 and 0.71 states per eV and atom, with root-mean-square velocities of 4.07 and 2.31 × 10⁵ m/s. With one relaxation time, the current's spin polarisation is 14%, in favour of the minority spin."]}, "run_times": {"this_property": ["r²SCAN single point with band energies (6 atoms, 1,024 k-points, bands at 98 k-points, spin-polarised): 30 s on 4 vCPUs (AMD EPYC).", "r²SCAN single point with band energies, 4 runs (6 atoms, 1,024 k-points, spin-polarised): from 16 s (bands at 234 k-points) to 23 s (bands at 544 k-points) on 16 vCPUs (AMD EPYC), summing to 76 s.", "BoltzTraP2, band interpolation and Boltzmann transport, 3 runs (6 atoms, 13 bands): from 8 s (98 irreducible k-points) to 9 s (544 irreducible k-points) on 4 vCPUs (AMD EPYC), summing to 25 s.", "Together these used 24 vCPU-minutes."]}}